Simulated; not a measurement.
{"film": "RhSi", "face": "MnP-type RhSi(011)", "precursor": "[RhCl(CO)2]2", "co_reactants": ["SiH2I2"], "about": "A calculated cycle of thermal atomic layer deposition (ALD), in growth on one face of the film itself, so it says nothing of nucleation on another material. Its values are calculated, and use a measurement only where they say so. The precursor and the process may never have been tried, and volatility wasn't calculated. * marks an adsorbed species, (g) a gas and (s) a solid. Formulas show which atoms are joined, and no multiple bonds.", "caveat": "In rev-vdW-DF2's tests of this slab with Cl, CO and an adatom, a finer k-mesh than the energies' moved an energy of adsorption by up to 0.02 eV (1.2%), and more held layers by 0.05 eV (3.8%), where the percentages are of those energies' mean size. The film is taken to be this form of the crystal, though it may grow in another, or be amorphous.", "series": ["Thermal ALD on MnP-type RhSi(011) with SiH2I2, in which the metal's precursor changes", "Thermal ALD on MnP-type RhSi(011) from [RhCl(CO)2]2, in which the co-reactant changes", "Thermal ALD from [RhCl(CO)2]2 and SiH2I2, in which the film or its face changes"], "conditions": "[RhCl(CO)2]2 at 10 Pa for 2 s, then SiH2I2 at 100 Pa for 10 s, each followed by 5 s in vacuum. Single RhCl(CO)2 units are in equilibrium with larger molecules, which are taken to land as such units with no barrier.", "method": {"slab": "The slab was cut from the crystal at rev-vdW-DF2's lattice (a = 5.570, b = 3.107, c = 6.393 Å), and is 7.0 Å thick, with its lowest 50% of atoms held and Si outermost. In rev-vdW-DF2 it had the lowest surface energy of 38 endings of 9 low-index faces that aren't polar, each in its smallest cell, at chemical potentials midway between those of the film's equilibria with its two neighbouring solids.", "dft": "Plane-wave PAW DFT in our DFT code. Each adsorbed fragment and each step was calculated alone on a slab about 11 to 14 Å wide. Learned potentials proposed poses and paths, and rev-vdW-DF2 gave the structures and the adsorbates' harmonic vibrations. r²SCAN+rVV10, optB88-vdW and RPBE are single points on those. optB88-vdW is close kin to rev-vdW-DF2, so their agreement shows little. RPBE has no dispersion, and can leave a molecule unbound on those structures, which acts as a false barrier to its landing, so its kinetics means little for bulky precursors.", "network": "The steps were listed by rule: the loss of each ligand, the scissions of small fragments, chosen transfers of H and of ligands, and the ways to volatile products. A step outside that list may be faster. A metal complex or silane that any of our cycles doses is taken only in the pose in which it lands, even where a step makes it on the face. Some have a form that is lower by 0.2 to about 2 eV, so such a step can be far too slow. No step here joins C* to C2*, which can matter. ", "rates": "Harmonic transition-state theory, on the adsorbates' own modes less a saddle's lowest, with those under 50 cm⁻¹ raised to that, and ideal gases with their full entropy. There's no tunnelling, and equivalent paths count once. Diffusion and a molecule's landing in its adsorbed state are assumed to have no barrier. An atom joins or leaves a solid, with no barrier, as a bare adatom. On a flat face a lone one usually lies well above the solid, so the last ligand may leave more easily at a real step or island. A metal atom can also do so with one of the face's O, as at a kink, and in a further run with one halogen. Either can give etching, which may or may not be real. Where DFT's layers of a compound film's own elements, or of Al or Zn, gather into islands, atoms also pass straight between those and the solids, which can speed etching as well as growth, though a step's values are a lone adatom's. Other atoms first have to leave theirs.", "simulation": "Our own mean-field rate equations, with 15 sites a nm² and nothing fitted to measurements, ran from the clean face for up to 100 cycles. Residues can go on building up for thousands, so even a growth that isn't marked as still changing may later fall, or stop. By-products never return, one with a metal, Si or B but no C or H leaves no faster than its vapour pressure in that functional allows (where it isn't also a reactant, and the calculated solids and 100 Pa of O2 can make it up; RPBE's is often many powers of ten above the others', and can give false etching), and the face keeps its structure. In a cycle, residues stay on top and block the face, and a solid that their chemical potentials favour is only noted. The precursor was also run by itself, on the steps that all its cycles on this face share, and once more with its metal's carbides, nitrides, oxides and phosphides free to grow and one atomic layer of the film within reach. Any carbon of its own can also become graphite, with no barrier, in a third such run, and in no other. In those three its own O, and its N except on a nitride, are crowded as its other fragments are. No other solid has a surface of its own, so the model can miss the growth of an oxide that ends a real window. The cycles ended sooner only where they repeated exactly, or were very slow to integrate. Any others are marked as still changing if their deposit varied by over 5% plus 0.005 atoms a nm² in the last 30, unless they swing. A swing's mean can depend on the time steps. The metal and each calculated compound of the film's two elements can grow, with no barrier to nucleation or to mixing, though a bare metal atom reaches a compound only through its pure solid, and one atomic layer of the earlier film can react in each cycle, or in the whole of a reactant's run by itself. Many windows rest on that depth. Si or B that nothing takes up stays adsorbed, so its dose limits itself by assumption. Bare foreign adatoms that are under 1e-20 a site name no solid, unless the face also holds islands of them, or bare carbon chains. A gas whose solids weren't calculated is assumed to have another halide's vapour pressure: RhCl3 takes RhI3's. In rev-vdW-DF2 at 300 °C, 37 pairs of one metal's like chlorides, bromides and iodides, of which at least one was under 100 Pa, differed by a mean 0.8 powers of ten (6% of the free energy of vaporisation), and Mo's and Rh's fluorides by up to 4.", "crowding": "A fragment's binding weakens as in DFT's layers of it, or of one with the same two or more atoms other than H, and steeply beyond the densest, which a small cell can make too sharp for a large ligand. Any other, and NH3, is raised by the layer's spreading pressure times its van der Waals footprint, and if it's volatile by at most its binding. Any attraction in DFT's layers is left out, unless single atoms gather into islands. A gas with a calculated vapour pressure counts as volatile above 1e-4 Pa, a sharp switch that can itself start or stop the growth. Only this cycle's own layers lend their curves, so another cycle on this face may crowd the same fragment differently. A molecule that may lie on top of the layer takes almost no room, so one that evaporates slowly can pile up past a layer. A metal complex's saddle is raised as its reactants are, and any other by the mean of its two sides. There are no hydrogen bonds between unlike species, so NH3 and H2O are hindered too much. In 5678 of our rev-vdW-DF2 calculations of a fragment or a saddle in a layer of another, made after this rule was chosen, the mean rise was 0.52 eV, and 0.80 eV by this rule, whose mean error was 0.50 eV (77% of the rises' mean size). 40% of those layers were of O, CO, Cl or F, and 75% on pure metals. A full layer can jam, since a step's products need their whole size in it, which can give a false lack of growth. Growth can be very sensitive to those sizes: making one residue 7% smaller cut one cycle's a hundredfold, and giving fragments that differ only in H their own sizes, in place of one, moved some onsets by over 200 K, in several functionals alike. The model also assumes that H crowds only H, that bare metal atoms crowd only each other, that a co-reactant's own O, N, halogen, Si, B, Al or Zn species crowd only each other (but for O beside a halide or oxide precursor), and that all the rest crowd each other. In DFT's layers those groups do crowd each other. The assumption stands in for a real layer's defects and for reactions on top of it, so the groups' amounts can add up to more than a real face holds. One further run has a single group."}, "checks_against_measurements": ["This model missed our pass mark against published processes (70% of each outcome right, and temperatures within 50 K, better than guessing their median and 75% in order). So did an earlier version, whose cases guided its changes. It ran at its own doses, on flat faces, and is fitted to no case, but wasn't built blind to any. Growth counted, self-limited or not, at any temperature that the paper tried, unless one foreign solid stayed favoured. The figures are rev-vdW-DF2's. Its new cases are too few for a pass. Of 6 processes that grew the metal, it grew it in 3, but all of those are just old cases with one more dose. In 6 that grew an oxide or a nitride, it grew no metal, but nothing else either. For 7 precursors, its temperatures of decomposition were a mean 219 K from the published ones (42% of the absolute temperature; +162 K with its sign), or 120 K (23%; +40 K) if their carbon can become graphite, against 85 K for guessing their median. Many of the published ones are only upper bounds, and one is disputed. On the old cases, which are no test of the changes, it grew the metal in 19 of the 24 that did (RPBE in 4, and rev-vdW-DF2 in 2 if every adsorbate crowds every other), and wrongly in 3 of the 11 that didn't. It was off by 78 K (16%; +58 K) in 18 lowest reported temperatures of growth, against 47 K for guessing, and by 267 K (50%; +255 K) in 8 of decomposition, or 126 K (24%; +37 K) with graphite, against 86 K. Temperatures outside 50 to 650 °C count as those ends, and without graphite 9 of the 15 precursors didn't decompose below 650 °C. Most of the processes that grew the metal burn the ligands of Ru, Rh or Ir, and none confirms the model's growth from a chloride, or of a silicide or an aluminide.", "Against the tabulated enthalpies of 26 whole reactions of 12 precursors (halides, carbonyls and RuO₄), for each molecule of precursor, the mean absolute error was 1.57 eV (47% of the mean size) in rev-vdW-DF2, 1.59 (47%) in r²SCAN+rVV10, 1.94 (57%) in optB88-vdW and 1.76 (52%) in RPBE. Every one was too far uphill in every method, so the methods' spread doesn't show this error. VASP repeated three of them in all but RPBE, and was a further 0.05 to 0.36 eV uphill (2% to 13% of the error). In rev-vdW-DF2, 93 differences between them of over 0.3 eV (5.1 on average) were 15% off, and 95% had the right sign. So rev-vdW-DF2 missed our pass mark (0.5 eV and 15%). For 3 that burn two precursors' ligands, the mean absolute error was 5.53 eV (8.9% of the mean size) in rev-vdW-DF2, 4.46 (7.1%) in r²SCAN+rVV10, 5.67 (9.1%) in optB88-vdW and 4.88 (7.8%) in RPBE. So rev-vdW-DF2 missed our pass mark (the same).", "Against 15 barriers of small molecules on Ru, Rh, Ir and NiAl, derived from measurements (three are those of functionals that match molecular beams, one of them RPBE), the mean absolute error was 0.41 eV (46% of the mean size) in rev-vdW-DF2, 0.50 (55%) in r²SCAN+rVV10, 0.35 (39%) in optB88-vdW and 0.16 (18%) in RPBE. On average rev-vdW-DF2 put the 7 from the gas 0.56 eV (77%) too low, the 5 splittings on the surface 0.29 eV (31%) too low and the 3 recombinations 0.28 eV (22%) too high. In rev-vdW-DF2, 29 differences between them of over 0.2 eV (0.87 on average) were 58% off, and 86% had the right sign. So rev-vdW-DF2 missed our pass mark (0.2 eV and 25%, with differences under 50% off and 85% right in sign). RPBE met it. Trends between faces are barely tested. No measured case had a halogen, a precursor or a large ligand, or was on Mo or a silicide.", "Against 9 binding energies of H, O and small molecules on Ru, Rh and Ir, derived from measurements, the mean absolute error was 0.33 eV (29% of the mean size) in rev-vdW-DF2, 0.49 (43%) in r²SCAN+rVV10, 0.33 (29%) in optB88-vdW and 0.29 (25%) in RPBE. In rev-vdW-DF2, all of them were too strong. RPBE's error is mostly that of NH₃ and two alkanes, which it binds too weakly or not at all. In rev-vdW-DF2, 7 differences between them of over 0.2 eV (0.61 on average) were 25% off, and 100% had the right sign. So rev-vdW-DF2 missed our pass mark (0.2 eV and 25%, with differences under 50% off and 85% right in sign). Trends between faces are barely tested. No measured case had a halogen, a precursor or a large ligand, or was on Mo or a compound."], "this_network": {"fragments": 81, "steps": {"with a saddle": 112, "with no saddle on their lowest proposed path": 8, "with an estimated top": 4, "dropped, since a fragment of theirs falls apart by itself": 4}, "layers": 17}, "how_steps_are_given": "Each functional's list is the reaction energy and the barrier (electronic, in eV), and log10 of the rate constant per second at 200, 300 and 400 °C. All are for the bare face, and count from reactants that lie apart, so crowding changes them. A rate is the constant times each reactant's coverage, and a landing's is for one site at its dose's pressure. The bonds and the prefactor are rev-vdW-DF2's, and the prefactor goes with the electronic barrier at 300 °C. The lists of fastest steps rank only scissions, chosen transfers and desorption, and not additions or most other reverse steps, which may be faster.", "cycle": {"simulation": "rev-vdW-DF2's at 350 °C", "outcome": "self-limited growth; a dose converts or removes nearly all of the main solid within reach, so the amounts may depend on that assumed depth", "its last cycle's balance for each Rh atom, to two figures, without traces but with side reactions, which an endless supply of gas can make huge": "0.43 [RhCl(CO)2]2(g) + 0.14 RhCl(CO)2(g) + 2.4 SiH2I2(g) → 0.27 Rh3Si4(s) + 0.18 RhSi(s) + 0.82 SiI4(g) + 0.06 SiHCl3(g) + 0.12 SiCl2(g) + 2 CO(g) + 2.1 H2(g) + 0.61 I2(g) + 0.26 HCl(g) + 0.14 HI(g)", "doubt": "For its gases to leave at 350 °C, the model's crowding has to weaken their binding: SiI4's by at least 1.1 eV. On a real face they may stay, or react in another way.", "route": "One closed route along that cycle's net flows, for one unit of Rh3Si4. Others run beside it, so its net reaction needn't be the balance.", "net": {"reaction": "3/2 [RhCl(CO)2]2(g) + 8 SiH2I2(g) → Rh3Si4(s) + 4 SiI4(g) + 6 CO(g) + 13/2 H2(g) + 3 HCl(g)", "electronic energy, and free energy at 200, 300 and 400 °C with each gas at 1 bar, in eV": {"rev-vdW-DF2": [-0.64, -6.42, -7.5, -8.58], "r²SCAN+rVV10": [-0.24, -6.02, -7.1, -8.18], "optB88-vdW": [0.02, -5.76, -6.85, -7.93], "RPBE": [0.81, -4.98, -6.06, -7.14]}, "agreement": "The functionals agree on the sign at 300 °C, where they differ by up to 1.44 eV, or 21% of its mean size.", "by_other_methods": {"about": "Enthalpy at 298 K, partly from measurement. The gases and the solid's free atoms are in each method, in Gaussians, with rev-vdW-DF2's vibrations. The atoms condense by their elements' measured enthalpies of sublimation (CRC Handbook, 2000), and a compound forms from its elements in rev-vdW-DF2. It has no spin–orbit coupling, whose lowering of a heavy atom would put deposition further downhill. No rate or simulation uses it. Against the tabulated enthalpies of 12 reductions of gaseous halides and oxides by H₂, the mean absolute error was 0.46 eV (20% of the mean size) in ωB97M-V, 0.55 (23%) in ωB97M(2) and 0.35 (15%) in CCSD(T). So ωB97M-V missed our pass mark (0.5 eV and 15%). On the 26 reactions by which the slabs' methods were checked, the mean absolute error was 0.72 eV (21% of the mean size) in ωB97M-V, 0.85 (25%) in ωB97M(2) and 0.32 (9.4%) in CCSD(T). On the 3 that burn ligands, the mean absolute error was 1.68 eV (2.7% of the mean size) in ωB97M-V, 1.68 (2.7%) in ωB97M(2) and 0.32 (2.1%) in CCSD(T) (on the 1 that gave a value). No scored case had Rh or Ir.", "enthalpy_at_25_°C_eV": {"ωB97M-V": -3.53, "ωB97M(2)": -2.07}}}, "doses": [{"dose": "[RhCl(CO)2]2", "sum": "3/2 [RhCl(CO)2]2(g) + 3/2 Si* → 3/2 Rh2Si(s) + 6 CO(g) + 3 Cl*", "steps": [{"step": "[RhCl(CO)2]2(g) → 2 RhCl(CO)2*", "times": "3/2", "rev-vdW-DF2": [-4.66, 0.0, 3.6, 3.6, 3.5], "r²SCAN+rVV10": [-5.03, 0.0, 3.6, 3.6, 3.5], "optB88-vdW": [-4.49, 0.0, 3.6, 3.6, 3.5], "RPBE": [-2.18, 0.0, 3.6, 3.5, 2.6]}, {"step": "RhCl(CO)2* → RhCl(CO)* + CO*", "times": "3", "note": "Its top is the highest of several saddles.", "rev-vdW-DF2": [0.12, 0.51, 8.0, 8.9, 9.6], "r²SCAN+rVV10": [0.22, 0.55, 7.5, 8.5, 9.3], "optB88-vdW": [0.07, 0.41, 9.1, 9.8, 10.4], "RPBE": [0.08, 0.13, 12.0, 12.2, 12.4], "bonds_at_the_saddle": "Rh–C 2.22 Å", "log10_prefactor": 13.4}, {"step": "RhCl(CO)* → RhCl* + CO*", "times": "3", "rev-vdW-DF2": [0.61, 0.98, 2.4, 4.2, 5.5], "r²SCAN+rVV10": [0.7, 1.0, 2.2, 4.0, 5.3], "optB88-vdW": [0.59, 0.94, 2.9, 4.6, 5.8], "RPBE": [0.66, 0.83, 4.0, 5.5, 6.6], "bonds_at_the_saddle": "Rh–C 2.67 Å", "log10_prefactor": 12.8}, {"step": "RhCl* → Rh* + Cl*", "times": "3", "rev-vdW-DF2": [0.05, 0.26, 9.7, 10.2, 10.5], "r²SCAN+rVV10": [0.08, 0.34, 8.9, 9.5, 10.0], "optB88-vdW": [0.02, 0.26, 9.7, 10.2, 10.5], "RPBE": [-0.12, 0.24, 10.0, 10.4, 10.7], "bonds_at_the_saddle": "Rh–Cl 2.38 Å", "log10_prefactor": 12.5}, {"step": "CO* → CO(g)", "times": "6", "rev-vdW-DF2": [1.28, 1.28, 3.1, 5.3, 6.8], "r²SCAN+rVV10": [1.32, 1.32, 2.7, 5.0, 6.5], "optB88-vdW": [1.23, 1.23, 3.6, 5.7, 7.2], "RPBE": [0.81, 0.81, 8.1, 9.4, 10.4], "log10_prefactor": 16.6}, {"step": "Rh* → Rh(s)", "times": "3", "reaction_energy_eV": {"rev-vdW-DF2": -0.7, "r²SCAN+rVV10": -0.77, "optB88-vdW": -0.65, "RPBE": -0.54}}, {"step": "3/4 Rh(s) + Si* → 1/4 Rh3Si4(s)", "times": "4", "reaction_energy_eV": {"rev-vdW-DF2": -0.84, "r²SCAN+rVV10": -1.01, "optB88-vdW": -0.78, "RPBE": -0.84}}, {"step": "Rh3Si4(s) → 3 RhSi(s) + Si*", "reaction_energy_eV": {"rev-vdW-DF2": -0.31, "r²SCAN+rVV10": -0.2, "optB88-vdW": -0.33, "RPBE": -0.3}}, {"step": "5/2 RhSi(s) → 1/2 Rh5Si3(s) + Si*", "times": "6/5", "reaction_energy_eV": {"rev-vdW-DF2": 0.69, "r²SCAN+rVV10": 0.85, "optB88-vdW": 0.67, "RPBE": 0.67}}, {"step": "2 Rh5Si3(s) → 5 Rh2Si(s) + Si*", "times": "3/10", "reaction_energy_eV": {"rev-vdW-DF2": 0.78, "r²SCAN+rVV10": 0.89, "optB88-vdW": 0.72, "RPBE": 0.79}}]}, {"dose": "SiH2I2", "sum": "3/2 Rh2Si(s) + 8 SiH2I2(g) + 3 Cl* → Rh3Si4(s) + 4 SiI4(g) + 13/2 H2(g) + 3 HCl(g) + 3/2 Si*", "steps": [{"step": "SiH2I2(g) → SiH2I2*", "times": "8", "rev-vdW-DF2": [-0.77, 0.0, 4.7, 4.6, 4.6], "r²SCAN+rVV10": [-0.83, 0.0, 4.7, 4.6, 4.6], "optB88-vdW": [-0.83, 0.0, 4.7, 4.6, 4.6], "RPBE": [0.29, 0.29, -2.6, -1.9, -1.4]}, {"step": "SiH2I2* → SiHI2* + H*", "times": "8", "rev-vdW-DF2": [-1.41, 0.04, 12.0, 12.1, 12.1], "r²SCAN+rVV10": [-1.56, 0.05, 11.9, 12.0, 12.1], "optB88-vdW": [-1.31, 0.07, 11.7, 11.9, 11.9], "RPBE": [-1.32, 0.0, 13.0, 12.9, 12.9], "bonds_at_the_saddle": "Si–H 1.56 Å", "log10_prefactor": 12.5}, {"step": "SiHI2* → SiI2* + H*", "times": "4", "rev-vdW-DF2": [-0.2, 0.34, 10.2, 10.8, 11.2], "r²SCAN+rVV10": [-0.15, 0.4, 9.5, 10.2, 10.7], "optB88-vdW": [-0.23, 0.36, 9.9, 10.5, 11.0], "RPBE": [-0.15, 0.34, 10.2, 10.7, 11.2], "bonds_at_the_saddle": "Si–H 2.43 Å", "log10_prefactor": 13.7}, {"step": "SiHI2* → SiHI* + I*", "times": "4", "rev-vdW-DF2": [-0.31, 0.02, 12.4, 12.5, 12.5], "r²SCAN+rVV10": [-0.26, 0.03, 12.3, 12.4, 12.4], "optB88-vdW": [-0.3, 0.01, 12.5, 12.6, 12.6], "RPBE": [-0.16, 0.07, 11.9, 12.1, 12.2], "bonds_at_the_saddle": "Si–I 2.71 Å", "log10_prefactor": 12.7}, {"step": "SiHI* → SiI* + H*", "times": "4", "rev-vdW-DF2": [0.15, 0.3, 10.1, 10.5, 10.9], "r²SCAN+rVV10": [0.16, 0.41, 8.9, 9.5, 10.0], "optB88-vdW": [0.11, 0.3, 10.0, 10.5, 10.8], "RPBE": [-0.13, 0.41, 8.9, 9.5, 10.0], "bonds_at_the_saddle": "Si–H 1.97 Å", "log10_prefactor": 13.1}, {"step": "SiI* → Si* + I*", "times": "4", "rev-vdW-DF2": [-0.35, 0.13, 10.8, 11.1, 11.2], "r²SCAN+rVV10": [-0.31, 0.17, 10.4, 10.7, 11.0], "optB88-vdW": [-0.34, 0.15, 10.7, 10.9, 11.1], "RPBE": [-0.01, 0.21, 10.0, 10.4, 10.7], "bonds_at_the_saddle": "Si–I 2.67 Å", "log10_prefactor": 12.2}, {"step": "SiI2* + 2 I* → SiI4(g)", "times": "4", "note": "No minimum was found for SiI4*, whose pieces stand for it.", "rev-vdW-DF2": [3.36, 3.36, -18.4, -12.3, -8.1], "r²SCAN+rVV10": [3.45, 3.45, -19.3, -13.1, -8.8], "optB88-vdW": [3.3, 3.3, -17.7, -11.8, -7.7], "RPBE": [1.4, 1.4, 2.5, 4.9, 6.6], "log10_prefactor": 17.2}, {"step": "3/5 Rh2Si(s) + Si* → 2/5 Rh3Si4(s)", "times": "5/2", "reaction_energy_eV": {"rev-vdW-DF2": -0.3, "r²SCAN+rVV10": -0.43, "optB88-vdW": -0.28, "RPBE": -0.3}}, {"step": "Cl* + H* → HCl*", "times": "3", "rev-vdW-DF2": [1.31, 1.39, -1.0, 1.5, 3.3], "r²SCAN+rVV10": [1.46, 1.57, -2.9, -0.1, 1.9], "optB88-vdW": [1.38, 1.49, -2.1, 0.6, 2.5], "RPBE": [1.33, 1.46, -1.7, 0.9, 2.8], "bonds_at_the_saddle": "Cl–H 1.41 Å", "log10_prefactor": 13.8}, {"step": "HCl* → HCl(g)", "times": "3", "rev-vdW-DF2": [0.34, 0.34, 10.8, 11.3, 11.7], "r²SCAN+rVV10": [0.37, 0.37, 10.4, 11.0, 11.4], "optB88-vdW": [0.37, 0.37, 10.4, 11.0, 11.4], "RPBE": [-0.01, 0.0, 13.0, 13.1, 13.1], "log10_prefactor": 14.3}, {"step": "2 H* → H2*", "times": "13/2", "note": "Its top is the highest of several saddles.", "rev-vdW-DF2": [0.52, 0.73, 6.4, 7.7, 8.5], "r²SCAN+rVV10": [0.69, 0.84, 5.3, 6.7, 7.7], "optB88-vdW": [0.55, 0.88, 4.9, 6.4, 7.5], "RPBE": [0.46, 0.84, 5.3, 6.7, 7.7], "bonds_at_the_saddle": "H–H 1.30 Å", "log10_prefactor": 14.1}, {"step": "H2* → H2(g)", "times": "13/2", "rev-vdW-DF2": [0.05, 0.05, 11.7, 11.7, 11.6], "r²SCAN+rVV10": [0.05, 0.05, 11.7, 11.7, 11.6], "optB88-vdW": [0.07, 0.07, 11.6, 11.5, 11.5], "RPBE": [-0.01, 0.0, 12.4, 12.3, 12.1], "log10_prefactor": 12.2}]}]}, "competing_reactions": {"fastest_steps_of_each_reactant_and_ligand": {"RhCl(CO)2*": [{"step": "RhCl(CO)2* → Rh(CO)2* + Cl*, with no saddle by assumption", "note": "Many starts of RhCl(CO)2* fell apart as they relaxed on the learned potential PET-MAD, so the simulation lets it split and rejoin with no saddle, beside any path that has one. DFT didn't test that.", "reaction_energy_eV": {"rev-vdW-DF2": -0.63, "r²SCAN+rVV10": -0.65, "optB88-vdW": -0.7, "RPBE": -0.94}}, {"step": "RhCl(CO)2* → Rh(CO)2* + Cl*", "rev-vdW-DF2": [-0.63, 0.17, 11.2, 11.5, 11.7], "r²SCAN+rVV10": [-0.65, 0.21, 10.7, 11.1, 11.4], "optB88-vdW": [-0.7, 0.09, 12.0, 12.2, 12.3], "RPBE": [-0.94, 0.06, 12.4, 12.5, 12.6], "bonds_at_the_saddle": "Rh–Cl 3.19 Å", "log10_prefactor": 13.0}, {"step": "RhCl(CO)2* → RhCl(CO)* + CO*", "values": "as above"}, {"step": "RhCl(CO)2* → RhCl(CO)2(g)", "rev-vdW-DF2": [3.52, 3.52, -18.5, -12.1, -7.7], "r²SCAN+rVV10": [3.83, 3.83, -21.8, -14.8, -10.0], "optB88-vdW": [3.46, 3.46, -17.8, -11.6, -7.2], "RPBE": [2.0, 2.0, -2.3, 1.3, 3.7], "log10_prefactor": 18.8}], "SiH2I2*": [{"step": "SiH2I2* → SiHI2* + H*", "values": "as above"}, {"step": "SiH2I2* → SiH2I2(g)", "rev-vdW-DF2": [0.77, 0.77, 9.0, 10.3, 11.2], "r²SCAN+rVV10": [0.83, 0.83, 8.4, 9.8, 10.8], "optB88-vdW": [0.83, 0.83, 8.4, 9.8, 10.8], "RPBE": [-0.29, 0.0, 13.0, 13.1, 13.1], "log10_prefactor": 17.1}, {"step": "SiH2I2* → SiH2I* + I*", "rev-vdW-DF2": [-1.65, 0.47, 7.8, 8.7, 9.3], "r²SCAN+rVV10": [-1.75, 0.56, 6.8, 7.9, 8.6], "optB88-vdW": [-1.5, 0.48, 7.6, 8.6, 9.2], "RPBE": [-1.39, 0.63, 6.1, 7.3, 8.1], "bonds_at_the_saddle": "Si–I 2.59 Å", "log10_prefactor": 12.8}], "CO*": [{"step": "CO* → CO(g)", "values": "as above"}, {"step": "CO* → C* + O*", "rev-vdW-DF2": [1.58, 2.48, -13.8, -9.2, -6.0], "r²SCAN+rVV10": [1.52, 2.57, -14.7, -10.0, -6.7], "optB88-vdW": [1.5, 2.41, -13.0, -8.6, -5.5], "RPBE": [1.65, 2.48, -13.8, -9.2, -6.0], "bonds_at_the_saddle": "C–O 2.26 Å", "log10_prefactor": 12.6}]}, "the_precursor_alone": {"about": "One dose and purge of the precursor on the clean face at 400 °C, in rev-vdW-DF2's simulation.", "gases_given_off_less_taken_up_per_nm2": {"CO(g)": 49, "RhCl(CO)2(g)": -13, "[RhCl(CO)2]2(g)": -5.9, "Cl2(g)": 4.9, "SiCl4(g)": 1.2}, "left_on_each_nm2": {"Cl*": 9.1, "SiCl3*": 0.31, "Rh*": 0.093}, "doubt": "For its gases to leave at 400 °C, the model's crowding has to weaken their binding: Cl2's by at least 2.2 eV. On a real face they may stay, or react in another way.", "one_of_its_routes": "RhCl(CO)2(g) → Rh(s) + 1/2 Cl2(g) + 2 CO(g)", "steps": [{"step": "RhCl(CO)2(g) → RhCl(CO)2*", "rev-vdW-DF2": [-3.52, 0.0, -1.6, 0.5, 2.0], "r²SCAN+rVV10": [-3.83, 0.0, -2.8, -0.5, 1.1], "optB88-vdW": [-3.46, 0.0, -1.8, 0.4, 1.8], "RPBE": [-2.0, 0.0, 1.5, 3.0, 3.6]}, {"step": "RhCl(CO)2* → RhCl(CO)* + CO*", "values": "as above"}, {"step": "RhCl(CO)* → RhCl* + CO*", "values": "as above"}, {"step": "RhCl* → Rh* + Cl*", "values": "as above"}, {"step": "CO* → CO(g)", "times": "2", "values": "as above"}, {"step": "2 Cl* → Cl2(g)", "times": "1/2", "note": "No minimum was found for Cl2*, whose pieces stand for it.", "rev-vdW-DF2": [4.43, 4.43, -31.4, -23.3, -17.6], "r²SCAN+rVV10": [4.84, 4.84, -35.8, -26.9, -20.7], "optB88-vdW": [4.54, 4.54, -32.5, -24.2, -18.4], "RPBE": [4.0, 4.0, -26.8, -19.5, -14.4], "log10_prefactor": 15.7}, {"step": "Rh* → Rh(s)", "values": "as above"}]}, "by_thermodynamics": {"about": "Each reactant's most favourable overall reaction by itself or with the film, whatever its rate, among the calculated solids and this network's gases, by rev-vdW-DF2's free energy at 300 °C.", "[RhCl(CO)2]2": {"reaction": "37/4 RhSi(s) + [RhCl(CO)2]2(g) → 9/4 Rh5Si3(s) + 2 SiO2(s) + 4 C(s) + 1/2 SiCl4(g)", "electronic energy, and free energy at 200, 300 and 400 °C with each gas at 1 bar, in eV": {"rev-vdW-DF2": [-11.32, -10.15, -9.94, -9.7], "r²SCAN+rVV10": [-12.28, -11.12, -10.9, -10.67], "optB88-vdW": [-11.66, -10.49, -10.28, -10.05], "RPBE": [-8.45, -7.28, -7.06, -6.83]}, "agreement": "The functionals agree on the sign at 300 °C, where they differ by up to 3.84 eV, or 40% of its mean size."}, "SiH2I2": {"reaction": "3/2 RhSi(s) + SiH2I2(g) → 1/2 Rh3Si4(s) + 1/2 SiI4(g) + H2(g)", "electronic energy, and free energy at 200, 300 and 400 °C with each gas at 1 bar, in eV": {"rev-vdW-DF2": [-0.13, -0.3, -0.33, -0.36], "r²SCAN+rVV10": [-0.1, -0.28, -0.31, -0.34], "optB88-vdW": [-0.08, -0.25, -0.28, -0.31], "RPBE": [0.03, -0.14, -0.17, -0.2]}, "agreement": "The functionals agree on the sign at 300 °C, where they differ by up to 0.16 eV, or 59% of its mean size."}}, "decomposition_in_the_gas": {"method": "Single points in Gaussian bases in our DFT code, on PBE0-D3(BJ) structures, for the single steps that a search with the learned potential OrbMol-v2 found likeliest. Saddles have transition-state theory's rates, and bonds that break without one a ceiling, from rejoining at every collision. The rates are for 10 Pa of the vapour in 100 Pa of N2, and are forward ones alone, so less is lost where the products rejoin. Surfaces, chains and routes of several steps aren't counted, and can be far faster. Against 5 measured rates of silanes' and aluminium alkyls' eliminations at high pressure, the rates were off by a mean factor of 18.1 in ωB97M-V, 19.8 in PBE0-D3(BJ) and 86.0 in r²SCAN-D4. As free-energy barriers, in ωB97M-V, 8 differences between them of over 0.2 eV (0.68 on average) were 29% off, and 100% had the right sign. So ωB97M-V missed our pass mark (tenfold, with differences under 50% off and 85% right in sign). No transition metal's rate was checked, nor the slowing at low pressure. These rates aren't in the simulation.", "[RhCl(CO)2]2": {"fastest_at_400_°C": "Rh2Cl2(CO)4 → Rh2Cl2(CO)3 + CO", "log10 of a ceiling on the calculated channels' forward rate per second at 200, 300 and 400 °C": {"ωB97M-V": [-3.2, 0.6, 3.3], "PBE0-D3(BJ)": [-6.4, -2.0, 1.1], "r²SCAN-D4": [-8.6, -3.8, -0.5], "ωB97M(2)": [-6.1, -1.8, 1.2]}, "notes_on_the_results": {"doubts": ["The splitting of Rh2Cl2(CO)4 isn't counted as decomposition. In ωB97M-V, under 0.1% of the formula units in 10 Pa are single RhCl(CO)2 at 100 °C, and 0.156% at 400 °C. The total lacks their reactions with each other, and the oligomers' own channels, but for a neutral ligand's loss."]}}, "SiH2I2": {"fastest_at_400_°C": "SiH2I2 → SiHI + HI", "log10 of the calculated channels' forward rate per second at 200, 300 and 400 °C": {"ωB97M-V": [-13.2, -8.7, -5.7], "PBE0-D3(BJ)": [-14.2, -9.5, -6.2], "r²SCAN-D4": [-14.1, -9.3, -6.1], "ωB97M(2)": [-13.8, -9.3, -6.1], "CCSD(T)": [-13.5, -9.0, -5.8]}}}}, "simulated_growth": {"about": "Simulated every 25 °C. Growth is the metal's atoms a nm² in the last cycle, and counts from 0.15. It's unlimited, as in chemical vapour deposition, if it's over 30 or if a dose of the precursor by itself still deposits over a quarter as much after 200 to 1,900 s of it, on the shared steps, which lack any traps or routes that this cycle's add. That deposit may then still be changing, by tenfold or more. What one reactant deposits otherwise is named at about that share, and etching is a net loss of the metal. Such rates assume an endless supply of gas. Self-limited growth needn't be saturated, since the cycle may clear the residues that stop a reactant by itself. A window is where growth is self-limited, the metal's share of the deposit is within 9 at.% of the film's, the precursor doesn't go on depositing with its residues, and no foreign solid is named. One is named only if it's favoured at the end of every dose (in unlimited growth, of the precursor's), among the elements and the incomplete set of compounds, nearly all binary, that were calculated. The face also has to hold over one atom a nm² of each of its foreign elements, even if only in whole ligands, so a solid may be favoured within a window too. Of several, the one that gains most for each of its atoms is named, though another may be more stable. Where the cycles swing, and no solid passes that test in all of them, one that passes it in over half of them is named. All four functionals put every checked deposition from a halide, a carbonyl or RuO4 too far uphill, by about half of its enthalpy's mean size, so a lack of growth, or etching, may be false even where they agree.", "doubt": "At 300 and 350 to 425 °C in rev-vdW-DF2; 350, 400 to 550 and 600 °C in r²SCAN+rVV10; 350 to 450 and 550 °C in optB88-vdW the deposit's ratio of Si to Rh is over an eighth off 1, so some or all of it is another silicide or the metal, though it counts as RhSi. Any metal from the precursor by itself grows at this compound face's rates, though it would soon cover the face, so such growth may be false. The precursor's carbon has no sink in the model's main runs, so any that stays shuts the face, and limits the growth by assumption. A lack of deposition by the precursor alone, or a window's upper end, is therefore no sign that it's stable. In the other limit, if its carbon can also become graphite with no barrier, which may be too easy, the precursor alone first goes on depositing at 325 °C in rev-vdW-DF2. Only bare C atoms and chains become graphite, so any other fragments can jam the face, and delay that by over 100 K. RhCl3 (which is assumed to be as volatile as RhI3) leaves as fast as its vapour pressure in the model allows at 550 to 625 °C in r²SCAN+rVV10. That rate is an upper bound, and the pressure can be several powers of ten off, so any etching, onset or end of growth there is unsure. In rev-vdW-DF2 at 350 °C more of the metal goes into Rh3Si4 than into RhSi. It counts as the film because the whole deposit is within 9 at.% of its composition. At 325 °C in rev-vdW-DF2; 375 °C in r²SCAN+rVV10; 300 to 325 °C in optB88-vdW the cycles don't settle, but swing, and their mean is given. Such swings need the model's uniform layer, and may not be real. In rev-vdW-DF2 at 300 to 400 °C a dose converts or removes nearly all of the main solid in the one layer within reach, so with a deeper reach it might go on. Near or below the simulated amounts of Cl*, DFT's layers rebuild the face or react, so their saturation is unsure, and a real face may go on reacting. Whether rev-vdW-DF2 has a window rests on which adsorbates are assumed to crowd each other.", "rev-vdW-DF2": {"°C": [100, 150, 200, 250, 300, 350, 400], "Rh in a cycle": [0.014, 0.025, 0.44, 2.6, 6.4, 23, 37], "Si in a cycle": [0, 0, 0, 0.16, 4.8, 30, 49], "Rh from the precursor alone, with no sink for its carbon": [0.01, 0.021, 0, 0.0072, 0.087, 1.1, 11], "Rh from the precursor alone, if its residues can form solids, and its carbon graphite, with no barrier": [0.01, 0.021, 0, 0.0072, 0.087, 1.1, 11], "still_changing_in_the_last_cycle": "75 to 100 °C", "earlier_cycles_that_did_grow_where_the_last_doesn't,_if_ten_or_more": {"125 °C": 14}, "where_the_layer_swings_from_cycle_to_cycle_so_that_the_last_ones'_mean_is_given": "325 and 475 °C", "C left in broken ligands by its first dose": [0, 0, 0, 0, 0, 0, 0], "at_175_°C_where_the_cycles_give_no_growth": {"left_on_each_nm2": {"Cl*": 9.8, "I*": 2.3, "RhI2*": 1.2, "RhI3*": 0.82}, "most_limiting_step": "SiH2I2* → SiHI2* + H*, in the dose and purge of SiH2I2. Its barrier on the bare face is 0.04 eV. Made ten times faster both ways, it raises the growth a few cycles later from 0.11 to 0.33, the most of 17 tried that pile up no residue. Over the last 20 of 200 more cycles the mean growth is 0.32 with that haste, and 0.11 without."}}, "r²SCAN+rVV10": {"outcomes": {"50 to 225 °C": "no growth of RhSi", "250 to 325 °C": "self-limited growth, off the film's composition", "350 to 425 °C": "self-limited growth; a dose converts or removes nearly all of the main solid within reach, so the amounts may depend on that assumed depth", "450 to 550 °C": "unlimited growth; a dose converts or removes nearly all of the main solid within reach, so the amounts may depend on that assumed depth", "575 to 600 °C": "unlimited growth", "625 to 650 °C": "unlimited growth, off the film's composition"}, "°C": [100, 150, 200, 250, 300, 350, 400], "Rh in a cycle": [0, 0, 0.0097, 0.18, 1.7, 5.8, 24], "Si in a cycle": [0, 0, 0, 0, 0.0069, 4.8, 32], "Rh from the precursor alone, with no sink for its carbon": [0, 0, 0.016, 0, 0.0066, 0.055, 0.59], "Rh from the precursor alone, if its residues can form solids, and its carbon graphite, with no barrier": [0, 0, 0.016, 0, 0.0066, 0.055, 0.59], "still_changing_in_the_last_cycle": "75 °C", "earlier_cycles_that_did_grow_where_the_last_doesn't,_if_ten_or_more": {"150 °C": 16}, "where_the_layer_swings_from_cycle_to_cycle_so_that_the_last_ones'_mean_is_given": "375 and 575 °C", "C left in broken ligands by its first dose": [0, 0, 0, 0, 0, 0, 0], "at_225_°C_where_the_cycles_give_no_growth": {"left_on_each_nm2": {"Cl*": 10, "I*": 1.8, "RhI3*": 1.4, "RhI2*": 0.74}, "most_limiting_step": "2 I* → I2*, in the dose and purge of SiH2I2. Its barrier on the bare face is 1.85 eV. Made ten times faster both ways, it raises the growth a few cycles later from 0.046 to 0.12, the most of 17 tried that pile up no residue. Over the last 20 of 200 more cycles the mean growth is 0.13 with that haste, and 0.046 without."}}, "optB88-vdW": {"outcomes": {"50 to 175 °C": "no growth of RhSi", "200 to 275 °C": "self-limited growth, off the film's composition", "300 to 375 °C": "self-limited growth; a dose converts or removes nearly all of the main solid within reach, so the amounts may depend on that assumed depth", "400 to 500 °C": "unlimited growth; a dose converts or removes nearly all of the main solid within reach, so the amounts may depend on that assumed depth", "525 to 550 °C": "unlimited growth", "575 to 650 °C": "unlimited growth, off the film's composition"}, "°C": [100, 150, 200, 250, 300, 350, 400], "Rh in a cycle": [0.015, 0.014, 0.33, 2.5, 7.5, 25, 35], "Si in a cycle": [0, 0, 0, 0.037, 7.4, 33, 46], "Rh from the precursor alone, with no sink for its carbon": [0.017, 0, 0, 0.009, 0.036, 0.48, 4.8], "Rh from the precursor alone, if its residues can form solids, and its carbon graphite, with no barrier": [0.017, 0, 0, 0.009, 0.036, 0.48, 4.8], "still_changing_in_the_last_cycle": "50 and 100 °C", "earlier_cycles_that_did_grow_where_the_last_doesn't,_if_ten_or_more": {"125 °C": 13}, "where_the_layer_swings_from_cycle_to_cycle_so_that_the_last_ones'_mean_is_given": "300 to 325 and 525 °C", "C left in broken ligands by its first dose": [0, 0, 0, 0, 0, 0, 0], "at_175_°C_where_the_cycles_give_no_growth": {"left_on_each_nm2": {"Cl*": 9.9, "I*": 1.6, "RhI2*": 1.6, "RhI3*": 0.75}, "most_limiting_step": "SiH2I2* → SiHI2* + H*, in the dose and purge of SiH2I2. Its barrier on the bare face is 0.07 eV. Made ten times faster both ways, it raises the growth a few cycles later from 0.082 to 0.22, the most of 18 tried that pile up no residue. Over the last 20 of 200 more cycles the mean growth is 0.19 with that haste, and 0.081 without."}}, "RPBE": {"outcomes": {"50 to 275 °C": "no growth of RhSi", "300 to 325 °C": "self-limited growth, off the film's composition", "350 to 375 °C": "self-limited growth, off the film's composition; a dose converts or removes nearly all of the main solid within reach, so the amounts may depend on that assumed depth", "400 to 425 °C": "unlimited growth, off the film's composition; a dose converts or removes nearly all of the main solid within reach, so the amounts may depend on that assumed depth", "450 to 650 °C": "unlimited growth, off the film's composition"}, "°C": [100, 150, 200, 250, 300, 350, 400], "Rh in a cycle": [0.0077, 0.0052, 0.017, 0.065, 0.28, 0.88, 2.3], "Si in a cycle": [0, 0, 0.0084, 0.033, 0.15, 0.48, 1.4], "Rh from the precursor alone, with no sink for its carbon": [0.025, 0, 0, 0, 0.017, 0.14, 0.76], "Rh from the precursor alone, if its residues can form solids, and its carbon graphite, with no barrier": [0.025, 0, 0, 0, 0.017, 0.14, 0.76], "still_changing_in_the_last_cycle": "75 and 150 °C", "earlier_cycles_that_did_grow_where_the_last_doesn't,_if_ten_or_more": {"250 °C": 10}, "C left in broken ligands by its first dose": [0, 0, 0, 0, 0, 0, 0], "at_275_°C_where_the_cycles_give_no_growth": {"left_on_each_nm2": {"Cl*": 5.0, "I*": 3.8}, "most_limiting_step": "SiH2I2* → SiHI2* + H*, in the dose and purge of SiH2I2. Its barrier on the bare face is 0.00 eV. Made ten times faster both ways, it raises the growth a few cycles later from 0.12 to 0.3, the most of 22 tried that pile up no residue. Over the last 20 of 200 more cycles the mean growth is 0.3 with that haste, and 0.12 without."}}, "rev-vdW-DF2, if every adsorbate crowds every other": {"50 to 300 °C": "no growth of RhSi", "325 to 650 °C": "unlimited growth, off the film's composition"}, "rev-vdW-DF2, if a metal atom can join or leave the film with one halogen, as at a kink": {"50 to 175 °C": "no growth of RhSi", "200 to 275 °C": "self-limited growth, off the film's composition", "300 to 375 °C": "self-limited growth; a dose converts or removes nearly all of the main solid within reach, so the amounts may depend on that assumed depth", "400 to 475 °C": "unlimited growth; a dose converts or removes nearly all of the main solid within reach, so the amounts may depend on that assumed depth", "500 to 650 °C": "unlimited growth, off the film's composition"}}, "one_simulated_cycle": {"about": "Cycle 100 of rev-vdW-DF2's simulation at 350 °C, on each nm². Only the largest amounts are given.", "doses": [{"dose": "[RhCl(CO)2]2", "gases_given_off_less_taken_up": {"CO(g)": 47, "[RhCl(CO)2]2(g)": -10, "RhCl(CO)2(g)": -3.3, "SiCl2(g)": 2.5, "SiCl4(g)": 0.89, "Cl2(g)": 0.46, "SiI4(g)": 0.42}, "left_after_its_purge": {"Cl*": 10, "SiCl3*": 2.4, "SiCl2*": 0.062, "Rh*": 0.06}, "change_in_solids": {"Rh2Si(s)": 12, "Rh(s)": 6.9, "Rh3Si4(s)": -1.8, "RhSi(s)": -1.2}}, {"dose": "SiH2I2", "gases_given_off_less_taken_up": {"SiH2I2(g)": -56, "H2(g)": 50, "SiI4(g)": 19, "I2(g)": 14, "HCl(g)": 6.2, "HI(g)": 3.3, "SiHCl3(g)": 1.4}, "left_after_its_purge": {"Si*": 8.5, "Cl*": 3.8, "SiI*": 0.88, "I*": 0.86, "SiCl*": 0.096, "SiI2*": 0.063}, "change_in_solids": {"Rh2Si(s)": -12, "Rh3Si4(s)": 8.2, "Rh(s)": -6.9, "RhSi(s)": 5.5}}]}, "simulated_window_up_to_400_°C": {"rev-vdW-DF2": "300 to 375 °C", "r²SCAN+rVV10": "350 to 400 °C", "optB88-vdW": "300 to 375 °C", "RPBE": "none", "agreement": "The functionals disagree on whether there is one.", "rev-vdW-DF2, if every adsorbate crowds every other": "none", "rev-vdW-DF2, if a metal atom can join or leave the film with one halogen, as at a kink": "300 to 375 °C", "what the precursor's own deposition leaves of each window if its carbon can also become graphite with no barrier": {"rev-vdW-DF2": "300 to 375 °C", "r²SCAN+rVV10": "350 to 400 °C", "optB88-vdW": "300 to 375 °C"}, "self-limited growth, without the window's other conditions": {"rev-vdW-DF2": "200 to 375 °C", "r²SCAN+rVV10": "250 to 400 °C", "optB88-vdW": "200 to 375 °C", "RPBE": "300 to 375 °C"}}}